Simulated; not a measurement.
{"formula": "Cs3LiCo2Br8", "space_group": "P-3m1", "property": "band gap", "method": {"name": "HSE06, without phonons or spin–orbit coupling", "program": "dft", "known_error": "In our tests on 44 magnetic insulators of 3d metals, HSE06 missed the measured gap, mostly an edge of absorption, by 0.7 eV on average, and was usually too wide."}, "notes": ["Whether the gap is direct is judged in the zone of the magnetic cell, which is twice as large as the crystal's primitive cell and folds its bands.", "Excitations within a partly filled d shell can absorb light far below this gap.", "The remaining notes are on the crystal's structure and ground state.", "r²SCAN+U+rVV10 can choose the wrong magnetic order, or give one to a crystal that really has none."], "structure": {"cell": {"a": 7.52, "c": 9.782}, "sites": [["Cs", "1a", 0, 0, 0], ["Cs", "2d", "1/3", "2/3", 0.3682], ["Li", "1b", 0, 0, 0.5], ["Co", "2d", "1/3", "2/3", 0.7745], ["Br", "2d", "1/3", "2/3", 1.0161], ["Br", "6i", 0.1623, 0.8377, 0.6779]], "relaxed_in": "r²SCAN+U+rVV10 (U = 2.3 eV on Co)", "starting_structure": "a calculated one from the Alexandria database"}, "values": {"band_gap_eV": 4.06, "gap_type": "indirect", "least_direct_gap_eV": 4.1, "sizes_of_the_largest_moments_within_atomic_spheres_μB": {"Co": 2.6}}, "ground_state": {"method": "r²SCAN+U+rVV10", "program": "dft", "energy_above_hull_meV_per_atom": 30, "band_gap_eV": 3.09, "magnetic_order": "antiferromagnetic"}, "run_times": {"this_property": ["HSE06 single point with band energies (28 atoms, 8 k-points, bands at 5 k-points, spin-polarised): 2.0 min on 32 vCPUs (Intel Xeon)."]}}